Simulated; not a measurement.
{"formula": "BaGaAlO4", "space_group": "C2", "property": "Bader charges", "method": {"name": "r²SCAN, with Bader's analysis of the density", "program": "our DFT code", "known_error": "In our tests on over 100 crystals, our DFT code's and VASP's mean charges of an element differed by 0.01 e in the median, and by about 0.3 e at most, in perchlorates, where our DFT code's match a calculation with all the electrons."}, "notes": ["Sites are numbered by element in the order of the structure's list, and are given only where an element's atoms differ by 0.05 e or more.", "A Bader charge is not an oxidation state: in a salt it's usually smaller, and in an alloy it also counts how the atoms share the space.", "Our own script averages the atoms' charges, and gives any maximum of the density on a bond between two like atoms of a non-metal or metalloid to those atoms.", "The remaining notes are on the crystal's structure and ground state.", "The gap in r²SCAN is typically 20 to 30% too narrow, by our tests."], "caution": "The crystal's structure or ground state is in some doubt; see the notes after the results.", "structure": {"cell": {"a": 9.174, "b": 5.258, "c": 8.92, "beta": 91.87}, "sites": [["Ba", "4c", 0.008, 0, 0.2401], ["Ga", "4c", 0.1655, 0.4706, 0.5552], ["Al", "4c", 0.1669, 0.5218, 0.9451], ["O", "2a", 0, 0.6474, 0], ["O", "2b", 0, 0.2889, 0.5], ["O", "4c", 0.1657, 0.5812, 0.7508], ["O", "4c", 0.1794, 0.7488, 0.4356], ["O", "4c", 0.1829, 0.1938, 0.9804]], "relaxed_in": "r²SCAN", "starting_structure": "a calculated one from the Materials Project"}, "values": {"mean_charges_e": {"Ba": 1.64, "Ga": 1.92, "Al": 2.56, "O": -1.53}, "charges_of_unlike_sites_e": {"O1": -1.69, "O2": -1.37, "O3": -1.54, "O4": -1.36, "O5": -1.69}, "mean_basin_volumes_Å3": {"Ba": 25.4, "Ga": 8.8, "Al": 3.5, "O": 17.4}}, "ground_state": {"method": "r²SCAN", "program": "our DFT code", "energy_above_hull_meV_per_atom": 14, "magnetic_order": "none"}, "notes_on_the_results": {"notes": ["The remaining notes are on the crystal's structure and ground state.", "The crystal's relaxation moved far from the starting structure."]}, "run_times": {"this_property": ["Our DFT code, r²SCAN single point with Bader charges (14 atoms, 180 k-points): 38 s on 4 vCPUs (AMD EPYC)."]}}